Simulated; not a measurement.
{"formula": "TiNb4Mo3", "space_group": "Pmmm", "property": "relaxed structure and formation energy", "method": {"name": "r²SCAN", "program": "dft", "known_error": "On alloys and other crystals with few anions or none in our tests, it missed measured formation enthalpies by 0.05 eV per atom and volumes by 1.5% on average. Its competing phases and elements may have used any of our builds. Put on one zero, their energies agreed within 0.13 meV per atom in nine of ten, but about one magnetic run in fifty ended in another state."}, "notes": ["A learned potential took the relaxation's first steps, and DFT finished it. No distortion of lower symmetry was looked for, except any that an order of spins or orbitals brings, so the crystal may be unstable against one.", "The hull is built from a list of measured and predicted phases of these elements, in the same method. Most of those were relaxed by a learned potential and then loosely by DFT, which in a few left the potential's cell as it was.", "In our tests the cohesive energies of 22 transition metals missed by 0.4 eV per atom on average, and a compound carries its elements' errors in proportion.", "The states at the Fermi level are averaged over about 0.1 eV.", "A label such as Nb1 counts that element's sites, in the structure's order.", "The formation energy is relative to ω-Ti (lower in r²SCAN than its usual form), bcc Nb and bcc Mo.", "Our list of phases has no other structure of this formula, so none was compared."], "structure": {"cell": {"a": 3.226, "b": 4.581, "c": 9.114}, "sites": [["Ti", "1a", 0, 0, 0], ["Nb", "1f", 0.5, 0.5, 0], ["Nb", "1h", 0.5, 0.5, 0.5], ["Nb", "2s", 0.5, 0, 0.2575], ["Mo", "1c", 0, 0, 0.5], ["Mo", "2r", 0, 0.5, 0.2454]], "relaxed_in": "r²SCAN", "before_relaxation": {"source": "a calculated one from the Alexandria database", "space_group": "Pmmm", "cell": {"a": 3.239, "b": 4.585, "c": 9.174}, "sites": [["Ti", "1a", 0, 0, 0], ["Nb", "1f", 0.5, 0.5, 0], ["Nb", "1h", 0.5, 0.5, 0.5], ["Nb", "2s", 0.5, 0, 0.2562], ["Mo", "1c", 0, 0, 0.5], ["Mo", "2r", 0, 0.5, 0.2461]]}}, "values": {"formation_energy_eV_per_atom": -0.086, "energy_above_hull_meV_per_atom": 22, "cohesive_energy_eV_per_atom": 6.0, "band_gap_eV": 0.0, "states_at_fermi_level_per_eV_per_atom": 0.94, "unenhanced_sommerfeld_coefficient_mJ_per_K2_per_mol_of_atoms": 2.22, "density_g_per_cm3": 8.72, "volume_Å3_per_atom": 16.83, "magnetic_order": "none", "dimensions_of_bonding": 3, "is_polar": false, "nearest_neighbours_Å": {"Nb–Mo": 2.74, "Ti–Nb": 2.8}, "neighbours": {"Ti": "8 Nb (4 at 2.80 and 4 at 2.85 Å), 4 Mo at 3.20 Å and 2 Ti at 3.23 Å", "Nb1": "4 Mo at 2.76 Å, 4 Ti at 2.80 Å and 6 Nb (2 at 3.23 and 4 at 3.28 Å)", "Nb2": "8 Mo (4 at 2.80 and 4 at 2.83 Å) and 6 Nb (4 at 3.18 and 2 at 3.23 Å)", "Nb3": "6 Mo (2 at 2.74 and 4 at 2.80 Å), 2 Ti at 2.85 Å and 6 Nb (2 at 3.18, 2 at 3.23 and 2 at 3.28 Å)", "Mo1": "8 Nb (4 at 2.74 and 4 at 2.80 Å) and 6 Mo (2 at 3.23 and 4 at 3.26 Å)", "Mo2": "8 Nb (2 at 2.76, 4 at 2.80 and 2 at 2.83 Å), 2 Ti at 3.20 Å and 4 Mo (2 at 3.23 and 2 at 3.26 Å)"}, "lowest_mixture_of_other_formulas": [{"formula": "Nb3Mo2", "space_group": "I4/mmm", "share_of_atoms": 0.833, "formation_energy_eV_per_atom": -0.117, "structure_is_from": "Alexandria"}, {"formula": "Ti2Mo", "space_group": "C2/m", "share_of_atoms": 0.125, "formation_energy_eV_per_atom": -0.087, "structure_is_by_analogy": true}, {"formula": "Ti", "share_of_atoms": 0.042}], "energy_above_that_mixture_meV_per_atom": 22}, "notes_on_the_results": {"notes": ["The relaxed crystal is itself among the listed phases, one from Alexandria.", "No lower state came from starting with parallel or opposed spins."]}, "run_times": {"relaxation_and_ground_state": ["The learned potential PET-MAD, first guess at the structure, which DFT may not use (8 atoms): 10 s on 4 vCPUs (Intel Xeon).", "r²SCAN single point, 23 runs: from 7 s (8 atoms, 240 k-points, light settings) to 42 s (16 atoms, 120 k-points, spin-polarised, light settings) on 4 vCPUs, summing to 7.2 min.", "r²SCAN relaxation, 2 runs (8 atoms): 18 s (288 k-points, 5 steps) and 18 s (640 k-points, 4 steps) on 4 vCPUs (Intel Xeon 6975P-C).", "r²SCAN single point with band energies (8 atoms, 324 k-points, bands at 269 k-points): 33 s on 4 vCPUs (Intel Xeon Platinum 8488C).", "Together these used 34 vCPU-minutes."]}}